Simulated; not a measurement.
{"formula": "Ag2SO4", "space_group": "I-42m", "property": "phonon spectrum", "method": {"name": "harmonic phonons by finite displacements in r²SCAN", "program": "The DFT code for the forces and phonopy 4.13 for the interpolation, with our own scripts for the force constants and sums", "known_error": "In our tests of r²SCAN on insulators without moments, the highest optical frequency at Γ, without any longitudinal shift, was typically 1.3% from the measured one (91 crystals) and the entropy at 298 K 1.2% (62), with nine in ten within about 6 and 4%, but one soft polar mode was 30% too low."}, "notes": ["The force constants are from frozen waves at 7 distinct wavevectors, on a superlattice that is at least 11 Å across.", "The LO–TO splitting is from Born charges and ε∞ found by perturbation theory with r²SCAN.", "The optical frequencies at Γ are without the shift of the longitudinal modes.", "The sums over the modes are given whether or not the crystal survives to each temperature, and leave out anharmonicity and thermal expansion.", "An instability between the calculated wavevectors could be missed, as could a weak one to a uniform strain.", "The Debye temperature is that of a Debye spectrum with the same mean frequency, and can lie far from the usual one, which rests on the sound waves.", "The dispersion's lines are in the reciprocal axes of the conventional cell, and run from Γ up to the wave that doubles the primitive cell. A point with * is interpolated, which is least sure for the lowest branches, and can make a real mode imaginary. At ζ = 0 the longitudinal modes have their shift for that direction.", "Wavevectors q are in the reciprocal axes of the conventional cell.", "The remaining notes are on the crystal's structure and ground state.", "r²SCAN puts Cu's and Ag's filled d levels too high, so such a compound's gap is typically 0.8 to 1.5 eV too narrow, and can close."], "caution": "The crystal's structure or ground state is in some doubt; see the notes after the results.", "structure": {"cell": {"a": 5.953, "c": 5.959}, "sites": [["Ag", "4d", 0, 0.5, 0.25], ["S", "2a", 0, 0, 0], ["O", "8i", 0.1459, 0.1459, 0.141]], "relaxed_in": "r²SCAN", "starting_structure": "a calculated one from the Alexandria database"}, "values": {"has_imaginary_modes": false, "highest_frequency_cm-1": 1125, "optical_frequencies_at_gamma_cm-1": [48, 72, 72, 82, 109, 109, 212, 212, 281, 393, 491, 559, 610, 610, 955, 1012, 1055, 1055], "highest_longitudinal_frequency_at_gamma_cm-1": 1125, "frequencies_at_zone_boundary_cm-1": {"q = (0, 0, 1)": [18, 40, 40, 52, 52, 93, 101, 101, 113, 161, 227, 227, 398, 530, 565, 612, 612, 949, 1072, 1077, 1077], "q = (1/2, 1/2, 0)": [25, 42, 45, 69, 69, 87, 90, 129, 133, 142, 226, 266, 394, 508, 562, 608, 618, 953, 1046, 1056, 1107], "q = (1/2, 0, 1/2)": [36, 41, 61, 63, 66, 76, 85, 108, 111, 186, 214, 262, 393, 510, 564, 609, 615, 952, 1036, 1067, 1095]}, "dispersion_cm-1": {"(ζ, 0, 0)": {"ζ = 0": [0, 0, 0, 48, 72, 77, 82, 109, 116, 212, 247, 281, 393, 491, 559, 610, 626, 955, 1012, 1055, 1125], "ζ = 1/4*": [15, 21, 45, 64, 72, 76, 84, 107, 113, 211, 230, 276, 394, 497, 560, 609, 624, 954, 1020, 1058, 1120], "ζ = 1/2": [22, 38, 45, 61, 76, 81, 102, 106, 113, 203, 210, 255, 395, 511, 562, 608, 621, 953, 1040, 1066, 1104], "ζ = 3/4*": [21, 43, 50, 51, 69, 79, 95, 106, 113, 193, 214, 230, 397, 524, 564, 611, 615, 950, 1061, 1075, 1086], "ζ = 1": [18, 40, 40, 52, 52, 93, 101, 101, 113, 161, 227, 227, 398, 530, 565, 612, 612, 949, 1072, 1077, 1077]}, "(ζ, ζ, 0)": {"ζ = 0": [0, 0, 0, 48, 72, 77, 82, 109, 116, 212, 247, 281, 393, 491, 559, 610, 626, 955, 1012, 1055, 1125], "ζ = 1/8*": [11, 13, 47, 49, 70, 79, 83, 106, 116, 204, 245, 279, 394, 493, 560, 610, 625, 955, 1016, 1055, 1123], "ζ = 1/4*": [21, 30, 45, 67, 75, 80, 93, 99, 120, 184, 238, 274, 394, 499, 561, 610, 622, 954, 1027, 1055, 1118], "ζ = 3/8*": [24, 43, 46, 67, 72, 78, 93, 121, 127, 158, 230, 269, 394, 506, 562, 609, 619, 954, 1039, 1056, 1111], "ζ = 1/2": [25, 42, 45, 69, 69, 87, 90, 129, 133, 142, 226, 266, 394, 508, 562, 608, 618, 953, 1046, 1056, 1107]}, "(0, 0, ζ)": {"ζ = 0": [0, 0, 0, 72, 72, 82, 108, 109, 109, 212, 212, 281, 393, 491, 566, 610, 610, 955, 1055, 1055, 1074], "ζ = 1/4*": [16, 16, 36, 69, 69, 77, 108, 109, 109, 213, 213, 266, 393, 497, 566, 610, 610, 954, 1058, 1058, 1074], "ζ = 1/2": [29, 29, 62, 62, 62, 66, 106, 106, 110, 218, 218, 226, 394, 511, 566, 611, 611, 952, 1066, 1066, 1074], "ζ = 3/4*": [37, 37, 38, 55, 55, 86, 103, 103, 112, 182, 224, 224, 396, 524, 565, 612, 612, 950, 1073, 1074, 1074], "ζ = 1": [18, 40, 40, 52, 52, 93, 101, 101, 113, 161, 227, 227, 398, 530, 565, 612, 612, 949, 1072, 1077, 1077]}}, "density_of_states": {"bin_width_cm-1": 100, "percent_of_modes": [34, 13, 10, 5, 0, 9, 10, 0, 0, 5, 13, 1]}, "mean_frequency_cm-1": 389, "mean_frequency_by_element_cm-1": {"Ag": 82, "S": 648, "O": 478}, "debye_temperature_of_the_mean_frequency_K": 746, "widest_gap_cm-1": 323, "branch_groups": [{"branches": 9, "range_cm-1": [0, 133], "kinetic_energy_percent": {"Ag": 63, "O": 32}}, {"branches": 3, "range_cm-1": [142, 281], "kinetic_energy_percent": {"O": 71, "S": 17, "Ag": 12}}, {"branches": 1, "range_cm-1": [392, 398], "kinetic_energy_percent": {"O": 100}}, {"branches": 1, "range_cm-1": [491, 530], "kinetic_energy_percent": {"O": 99}}, {"branches": 1, "range_cm-1": [559, 566], "kinetic_energy_percent": {"O": 76, "S": 24}}, {"branches": 2, "range_cm-1": [607, 626], "kinetic_energy_percent": {"O": 81, "S": 19}}, {"branches": 1, "range_cm-1": [949, 955], "kinetic_energy_percent": {"O": 100}}, {"branches": 3, "range_cm-1": [1012, 1125], "kinetic_energy_percent": {"O": 55, "S": 45}}], "zero_point_energy_meV_per_atom": 72.3, "vibrational_free_energy_meV_per_atom": {"50 K": 71, "100 K": 66, "200 K": 48, "298 K": 23, "600 K": -90, "1000 K": -294}, "vibrational_entropy_J_per_K_mol_atoms": {"50 K": 5.8, "100 K": 12.5, "200 K": 21.8, "298 K": 28.5, "600 K": 42.7, "1000 K": 54.5}, "isochoric_heat_capacity_J_per_K_mol_atoms": {"50 K": 7.7, "100 K": 11.5, "200 K": 15.5, "298 K": 18.1, "600 K": 22.2, "1000 K": 23.8}, "isochoric_specific_heat_at_298_K_J_per_g_K": 0.406, "mean_on_site_force_constant_N_per_m": {"Ag": 59, "S": 1117, "O": 329}, "rms_displacement_along_one_axis_at_298_K_Å": {"Ag": 0.164, "S": 0.138, "O": 0.188}, "rms_displacement_along_one_axis_at_0_K_Å": {"Ag": 0.051, "S": 0.05, "O": 0.076}, "rms_displacement_by_axis_at_298_K_Å": {"Ag": {"c": 0.197, "perpendicular to c": 0.144}, "S": {"c": 0.169, "perpendicular to c": 0.12}, "O": {"c": 0.228, "perpendicular to c": 0.165}}}, "measured": ["Measured on Ag2SO4 (Fddd): heat capacity 131.4 J/(mol K), or 18.77 J/(K·mol of atoms) (298 K).", "Measured on Ag2SO4 (Fddd): heat capacity 131.4 J/(mol K) (298 K).", "Measured on Ag2SO4 (Fddd): heat capacity 131.4 J/(mol K), or 18.77 J/(K·mol of atoms) (298.15 K, evaluated compilation).", "Measured on Ag2SO4 (orthorhombic, Fddd): standard entropy 200 J/(mol K), or 28.6 J/(K·mol of atoms) (298 K).", "Measured on Ag2SO4 (Fddd): standard entropy 200.4 J/(mol K), or 28.63 J/(K·mol of atoms) (298 K).", "Measured on Ag2SO4 (Fddd): standard entropy 200.4 J/(mol K) (298.15 K, evaluated compilation)."], "ground_state": {"method": "r²SCAN", "program": "dft", "energy_above_hull_meV_per_atom": 26, "magnetic_order": "none"}, "notes_on_the_results": {"notes": ["The zone's boundary is listed only where a wave doubles the cell. The softest mode there has 100% of its kinetic energy on Ag, and moves the atoms mostly along c. Ag moves furthest.", "The remaining notes are on the crystal's structure and ground state.", "The crystal lies 26 meV per atom above another structure of this formula, one from the Materials Project in space group Fddd."]}, "run_times": {"this_property": ["r²SCAN single point, 9 runs (7 atoms, 256 k-points): 13 to 19 s each on 4 vCPUs (AMD EPYC), summing to 2.5 min.", "r²SCAN single point, 34 runs: from 9 s (14 atoms, 128 k-points) to 27 s (28 atoms, 4×4×4 k-mesh) on 16 vCPUs (AMD EPYC), summing to 9.1 min.", "r²SCAN DFPT permittivity and Born charges with their ground state (7 atoms, 192 k-points, further k-points of its own for the field's response): 28 s on 4 vCPUs (AMD EPYC).", "phonopy, phonon spectrum and thermal properties from given force constants (7 atoms): 1 s on 4 vCPUs (AMD EPYC).", "phonopy, phonon density of states from given force constants (7 atoms): 1 s on 4 vCPUs (AMD EPYC).", "phonopy, phonon dispersion from given force constants (7 atoms): 1 s on 4 vCPUs (AMD EPYC).", "Together these used 2.6 vCPU-hours."]}}